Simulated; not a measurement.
{"formula": "KMg4As3", "space_group": "R-3m", "property": "Bader charges", "method": {"name": "r²SCAN+rVV10, with Bader's analysis of the density", "program": "our DFT code", "known_error": "In our tests on over 100 crystals, our DFT code's and VASP's mean charges of an element differed by 0.01 e in the median, and by about 0.3 e at most, in perchlorates, where our DFT code's match a calculation with all the electrons."}, "notes": ["Sites are numbered by element in the order of the structure's list, and are given only where an element's atoms differ by 0.05 e or more.", "A Bader charge is not an oxidation state: in a salt it's usually smaller, and in an alloy it also counts how the atoms share the space.", "Our own script averages the atoms' charges, and gives any maximum of the density on a bond between two like atoms of a non-metal or metalloid to those atoms.", "The remaining notes are on the crystal's structure and ground state.", "The gap in r²SCAN+rVV10 is typically 20 to 30% too narrow, by our tests."], "structure": {"cell": {"a": 4.393, "c": 35.579}, "sites": [["K", "3a", 0, 0, 0], ["Mg", "6c", 0, 0, 0.1976], ["Mg", "6c", 0, 0, 0.4124], ["As", "3b", 0, 0, 0.5], ["As", "6c", 0, 0, 0.2692]], "relaxed_in": "r²SCAN+rVV10", "starting_structure": "a calculated one from the Alexandria database"}, "values": {"mean_charges_e": {"K": 0.77, "Mg": 1.58, "As": -2.36}, "charges_of_unlike_sites_e": {"As1": -2.5, "As2": -2.3}, "mean_basin_volumes_Å3": {"K": 21.9, "Mg": 7.3, "As": 49.1}}, "ground_state": {"method": "r²SCAN+rVV10", "program": "our DFT code", "energy_above_hull_meV_per_atom": 19, "magnetic_order": "none"}, "run_times": {"this_property": ["Our DFT code, r²SCAN+rVV10 single point with Bader charges (8 atoms, 242 k-points): 25 s on 4 vCPUs (Intel Xeon)."]}}